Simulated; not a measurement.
{"formula": "YbAuSb", "space_group": "P6_3mc", "property": "plasma frequency and Fermi velocity", "method": {"name": "r²SCAN", "program": "The DFT code and BoltzTraP2 26.3.1", "known_error": "In our tests on 28 metals, its plasma frequencies missed the measured ones by 13% in the median and were mostly too high, most of all in the magnets Fe and FeSn, at 1.7 and 2.6 times the measured."}, "notes": ["BoltzTraP2 interpolated the bands from 308 irreducible k-points. The sums over the Fermi surface are at 300 K, without spin–orbit coupling. The plasma frequency is Drude's, unscreened. All electrons are taken to have one mean free path λ, which isn't calculated. Correlations that make electrons heavier are left out.", "The remaining notes are on the crystal's structure and ground state.", "A real form can lie above another if it is made at high pressure or temperature. DFT can also misrank two forms, as r²SCAN puts rutile above anatase, and hcp Co above bcc.", "r²SCAN binds trivalent Yb too weakly, by about 0.6 eV for each Yb atom beyond its usual error, and divalent YbCl₂ by 0.4, in our tests against measurement."], "caution": "Some of these results are doubtful; see the notes after them.", "values": {"plasma_frequency_eV": 1.28, "rms_fermi_velocity_1e5_m_per_s": 3.24, "resistivity_times_mean_free_path_1e-16_ohm_m2": 105, "lowest_plasma_frequency_eV": 0.9, "highest_plasma_frequency_eV": 1.44, "resistivity_times_mean_free_path_along_best_axis_1e-16_ohm_m2": 86.4, "resistivity_times_mean_free_path_along_worst_axis_1e-16_ohm_m2": 185}, "structure": {"cell": {"a": 4.67, "c": 7.652}, "sites": [["Yb", "2a", 0, 0, 0], ["Au", "2b", "1/3", "2/3", 0.1857], ["Sb", "2b", "1/3", "2/3", 0.7774]], "relaxed_in": "r²SCAN", "starting_structure": "a measured one from the Crystallography Open Database"}, "ground_state": {"method": "r²SCAN", "program": "dft", "energy_above_hull_meV_per_atom": 21, "magnetic_order": "none"}, "notes_on_the_results": {"notes": ["The plasma frequency is 1.44 eV in the ab plane and 0.90 along c, with a root mean square of 1.28. On their own k-mesh, these sums have 0.14 states per eV and atom at the Fermi level.", "The resistivity times λ is 86.4 × 10⁻¹⁶ Ω m² in the ab plane and 185 along c, with a harmonic mean of 105.", "r²SCAN puts ytterbium's filled 4f states too high, so the real crystal may be a semiconductor, with no Fermi surface.", "In this method it has few carriers, whose number rests on a slight overlap of the bands, so these figures are only rough.", "The remaining notes are on the crystal's structure and ground state.", "The crystal lies 21 meV per atom above another structure of this formula, one from OQMD in space group F-43m.", "r²SCAN puts ytterbium's filled 4f states too high, which often closes a gap. In that functional the crystal's electrons nearly fill whole bands, so the real one may well be a semiconductor.", "Spin–orbit coupling takes the ground state's density of states at the Fermi level from 0.15 to 0.25 per eV per atom."]}, "run_times": {"this_property": ["r²SCAN single point with band energies, 2 runs (6 atoms, 405 k-points): 33 s (bands at 56 k-points) and 44 s (bands at 120 k-points) on 4 vCPUs (AMD EPYC).", "r²SCAN single point with band energies, 3 runs (6 atoms, 405 k-points): from 18 s (bands at 308 k-points) to 25 s (bands at 320 k-points) on 16 vCPUs (AMD EPYC), summing to 65 s.", "BoltzTraP2, band interpolation and Boltzmann transport, 3 runs (6 atoms): from 7 s (12 bands, 120 irreducible k-points) to 11 s (13 bands, 308 irreducible k-points) on 4 vCPUs (AMD EPYC), summing to 27 s.", "Together these used 24 vCPU-minutes."]}}